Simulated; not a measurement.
{"formula": "Rb2Y2PaTe6", "space_group": "C2/m", "property": "orbital make-up of the electronic states", "method": {"name": "r²SCAN+rVV10, with Löwdin's projections of the states", "program": "our DFT code", "known_error": "In our tests on 61 crystals, our DFT code and VASP agreed within 0.05 eV on a centre and 1 point on a share nine times in ten, but another choice of orbitals often changes a share by 10 to 60% of itself, and typically moves a centre by 0.1 eV, or by 0.3 for an early metal's d and 0.7 for a metal's p."}, "notes": ["Our DFT code projects the states on free atoms' orbitals, made orthogonal by Löwdin's method, and our own script averages over energy, so counts and shares are approximate.", "A shell's centre is the mean energy of the middle 80% of its filled states, over all its element's atoms, and its marks are the means around their 10% and 90% points. Its count includes its share of the bonds, so a formally empty shell has one too.", "Energies are from the valence-band top, and states are counted down to −12 eV, or −17 for Rb 4p, Y 4d, Pa 6d, Te 5s and Te 5p. A shell may have gaps between its marks, so its centre is a mean and needn't be a level. Weight in a distant band can pull a mark far out, and the centre too.", "In reality the 5f states of Pa are much changed by spin–orbit coupling and by correlation, which are left out, so their figures are only a rough guide.", "The shares of the highest filled and the lowest empty state are means over any states that are degenerate with them. Those within 0.3 eV can differ, since a flatter band nearby can outweigh that state.", "The rest of the states lies in shells that aren't named, such as most elements' outer s, or in no orbital, as between the atoms. Most metals' empty p shells aren't projected on, so their neighbours' counts and shares take in part of that weight.", "The d shells of Y and Pa are wide enough to take in part of the neighbours' states, so their weight in the filled states can be too high.", "These states are calculated without spin–orbit coupling, which would split Rb 4p and Te 5p.", "The remaining notes are on the crystal's structure and ground state.", "Few compounds of Pa have been made, so a missing competing phase is likelier than usual.", "A partly filled 5f shell has several states in r²SCAN, and a calculation can end in one that is up to 0.1 eV per atom above the lowest, with another gap and another ranking of the magnetic orders.", "With moments on an open 5f shell, the gap in r²SCAN+rVV10 was typically one to two thirds of HSE06's in our tests, both without spin–orbit coupling, which may narrow them.", "With spin–orbit coupling a gap in r²SCAN+rVV10 is usually too narrow, so it needn't be nearer the real one than the gap without.", "r²SCAN+rVV10 can choose the wrong magnetic order, or give one to a crystal that really has none."], "caution": "The crystal's structure or ground state is in some doubt; see the notes after the results.", "values": {"filled_shells": {"Rb 4p": {"electrons_per_atom": 6.0, "centre_eV": -11.92, "lower_mark_eV": -12.0, "upper_mark_eV": -11.5}, "Y 4d": {"electrons_per_atom": 1.8, "centre_eV": null, "lower_mark_eV": null, "upper_mark_eV": -1.9}, "Pa 6d": {"electrons_per_atom": 2.5, "centre_eV": null, "lower_mark_eV": null, "upper_mark_eV": -2.1}, "Pa 5f": {"electrons_per_atom": 1.8, "centre_eV": -0.72, "lower_mark_eV": -2.4, "upper_mark_eV": 0.0}, "Te 5s": {"electrons_per_atom": 1.7, "centre_eV": -10.81, "lower_mark_eV": -11.4, "upper_mark_eV": -10.1}, "Te 5p": {"electrons_per_atom": 4.7, "centre_eV": -2.42, "lower_mark_eV": -3.6, "upper_mark_eV": -1.5}}, "shares_within_0.3_eV_of_the_valence_band_top_percent": {"Pa 5f": 98, "Y 4d": 1, "Te 5p": 1}, "shares_within_0.3_eV_of_the_conduction_band_bottom_percent": {"Pa 5f": 58, "Y 4d": 22, "Te 5p": 8, "Pa 6d": 7, "Te 5s": 1, "the rest": 5}, "shares_of_the_highest_filled_state_percent": {"Pa 5f": 100}, "shares_of_the_lowest_empty_state_percent": {"Y 4d": 48, "Pa 6d": 31, "Te 5p": 10, "Te 5s": 1, "the rest": 11}, "other_spins_edge_below_the_valence_band_top_eV": 0.88, "other_spins_edge_above_the_conduction_band_bottom_eV": 0.1, "top_and_bottom_have_opposite_spins": false}, "structure": {"cell": {"a": 7.673, "b": 13.297, "c": 8.985, "beta": 106.62}, "sites": [["Rb", "4g", 0, 0.1664, 0], ["Y", "4h", 0, 0.3325, 0.5], ["Pa", "2c", 0, 0, 0.5], ["Te", "4i", 0.2683, 0, 0.2989], ["Te", "8j", 0.2356, 0.1655, 0.7023]], "relaxed_in": "r²SCAN+rVV10", "starting_structure": "a calculated one from the Alexandria database"}, "ground_state": {"method": "r²SCAN+rVV10", "program": "our DFT code", "energy_above_hull_meV_per_atom": 8, "magnetic_order": "ferromagnetic", "kind_of_order_is_decided_in_this_method": false}, "notes_on_the_results": {"notes": ["Part of Y 4d lies far down, among the s bands, which pull its lower mark down to −9.2 eV, and can pull its centre too, which comes out at −3.06 eV, so neither is given as a value.", "Part of Pa 6d lies far down, among the s bands, which pull its lower mark down to −10.9 eV, and can pull its centre too, which comes out at −3.73 eV, so neither is given as a value.", "The highest energy at which Rb 4p holds most of the states is −11.76 eV, and the next band begins 0.15 eV above that.", "The remaining notes are on the crystal's structure and ground state.", "The ground state's moments on protactinium are the spins alone, without the orbital moments that spin–orbit coupling brings. The real moments on protactinium, and their order, may be quite different, or they may vanish.", "The magnetic order is undecided, since the lowest states are too close to rank with confidence. The spins lie 7.7 Å or more apart and hardly couple, so they would be paramagnetic at all but the lowest temperatures."]}, "run_times": {"this_property": ["Our DFT code, r²SCAN+rVV10 single point with density of states (11 atoms, 100 k-points, 567-point k-mesh for the density of states, spin-polarised): 3.2 min on 16 vCPUs (Intel Xeon)."]}}